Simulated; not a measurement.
{"formula": "MgS", "space_group": "P6_3mc", "property": "piezoelectric response", "method": {"name": "r²SCAN, from the Berry phases and stresses of strained cells, the Born charges and the vibrations at Γ, at 0 K", "program": "dft", "known_error": "In our tests of r²SCAN on three crystals like wurtzite, d₃₃ was 2 to 20% from the measured one, and a soft crystal's coefficients, or those whose electrons' and atoms' parts largely cancel, can be much further off."}, "notes": ["The coefficients are the independent ones of one domain, in Voigt's notation, with x along a and y in the plane of a and b. e is for a held strain, and d for a free crystal. Both change sign in the inverted crystal.", "The remaining notes are on the crystal's structure and ground state.", "The gap in r²SCAN is typically 20 to 30% too narrow, by our tests."], "structure": {"cell": {"a": 4.011, "c": 19.543}, "sites": [["Mg", "2a", 0, 0, 0], ["Mg", "2b", "1/3", "2/3", 0.166], ["Mg", "2b", "1/3", "2/3", 0.833], ["S", "2a", 0, 0, 0.1253], ["S", "2b", "1/3", "2/3", 0.2916], ["S", "2b", "1/3", "2/3", 0.9586]], "relaxed_in": "r²SCAN", "starting_structure": "a calculated one from the Alexandria database"}, "values": {"largest_longitudinal_e_C_per_m2": 0.43, "largest_longitudinal_d_pC_per_N": 7.2, "largest_shear_d_pC_per_N": 10.3, "size_of_hydrostatic_d_pC_per_N": 0.3, "largest_longitudinal_g_mV_m_per_N": 117, "largest_thickness_coupling_k2_percent": 3.2, "largest_shear_thickness_coupling_k2_percent": 4.8, "largest_clamped_film_e31f_C_per_m2": 0.37, "largest_harvesting_figure_GPa": 2.4, "e_C_per_m2": {"e15": -0.18, "e31": -0.2, "e33": 0.43}, "d_pC_per_N": {"d15": -9.6, "d31": -3.4, "d33": 7.2}, "elastic_constants_GPa": {"C11": 90.7, "C12": 50.4, "C13": 39.9, "C33": 98.3, "C44": 18.8}}, "ground_state": {"method": "r²SCAN", "program": "dft", "energy_above_hull_meV_per_atom": 29, "magnetic_order": "none"}, "notes_on_the_results": {"notes": ["The longitudinal e is largest in size along c, at +0.43 C/m². Of that, −0.45 comes from the electrons with the atoms held, and +0.88 from the atoms' shifts, which follow the vibration at 332 cm⁻¹ (57% Mg and 43% S, by kinetic energy).", "A plate's most nearly longitudinal thickness vibration has a coupling k² of up to 3.2%, with the plate's normal along c. Along it, the static permittivity with the cell held is 6.4, and the stiffness against stretching is 98 GPa. A shear thickness vibration's k² is up to 4.8%, with the normal along any direction 32° from c. Its motion is along (x, y, z) = (0.89, 0.00, −0.45) if the normal lies between x and z, with an e of 0.27 C/m² in size and a stiffness at zero field of 25.3 GPa. The static permittivity along that normal is 6.3.", "In a film that its substrate holds in the plane, the transverse coefficient e₃₁,f, which is the charge on its faces for a stretch in the plane, is up to 0.37 C/m² in size, with the film's normal along c. With that normal, e₃₁,f is −0.37 C/m² for any stretch in the plane. Of the −0.37, +0.41 comes from the electrons with the atoms held, and −0.78 from the atoms' shifts, which follow the vibration at 332 cm⁻¹ (57% Mg and 43% S, by kinetic energy). The harvesting figure e₃₁,f²/ε is up to 2.4 GPa, with the normal along c, where the film's relative permittivity is 6.6.", "In size, the largest longitudinal d is 7.2 pC/N, along c. The largest voltage coefficient g of a plate with electrodes on its faces, which is d over the free crystal's permittivity, both along its normal, is 117 mV m/N, along c. The largest shear coefficient of any cut is 10.3 pC/N in size, with the field along any direction 30° from c, and the shear in a plane that contains the field. The hydrostatic coefficient, which is the polarisation that an equal pressure on all sides gives, is 0.3 pC/N in size. For a field along the polar axis, in whichever sense gives the larger result, the least of the three principal strain coefficients is −3.4 pC/N.", "The remaining notes are on the crystal's structure and ground state.", "The crystal lies 29 meV per atom above another structure of this formula, a measured one (COD 9008672) in space group Fm-3m."]}, "run_times": {"this_property": ["r²SCAN DFPT Γ-point phonons, permittivity and Born charges with their ground state (12 atoms, 72 k-points, further k-points of its own for the field's response): 44 s on 16 vCPUs (Intel Xeon).", "r²SCAN single point with Berry-phase polarisation, 5 runs (12 atoms, 72 k-points): 22 to 30 s each on 4 vCPUs (Intel Xeon), summing to 2.1 min.", "Together these used 20 vCPU-minutes."]}}